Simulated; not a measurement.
{"material": "amorphous Ge₃₇Sb₁₄Te₃₉Se₁₀", "nominal_atomic_percent": {"Ge": 37.0, "Sb": 14.0, "Se": 10.0, "Te": 39.0}, "how_its_cells_were_made": "A learned potential (a NEP) cooled 6 melts of about 100 atoms (starting temperature 1200 K) at 0.7 K/ps, under 0.3 GPa, and another, PET-MAD, annealed them. VASP, in r²SCAN+rVV10 without spin, then relaxed each glass's atoms and volume at 0 K. The melts were cooled under a load, which was chosen to bring six trial glasses near their measured densities. So fast a quench leaves more disorder than a real glass has, and the composition may really crystallise or unmix.", "cell": "Number 1 of 6. One cell's values scatter about the glass's.", "atoms_in_the_cell": {"Ge": 37, "Sb": 14, "Se": 10, "Te": 39}, "structure": {"method": "A learned potential's quench, last relaxed in r²SCAN+rVV10 by our DFT code.", "cubic_cell_side_angstrom": 14.527, "positions_angstrom": {"Ge": [[13.26, 0.46, 2.5], [6.34, 1.6, 0.08], [7.53, 9.55, 4.42], [12.8, 9.3, 12.51], [2.27, 8.11, 6.39], [10.86, 10.8, 12.23], [13.6, 5.68, 12.64], [0.69, 6.25, 5.51], [13.9, 4.63, 7.26], [5.27, 10.8, 5.3], [7.23, 3.04, 3.31], [6.59, 0.95, 6.85], [10.2, 3.63, 13.92], [13.16, 4.84, 2.04], [3.74, 11.17, 7.3], [8.49, 6.96, 3.12], [1.08, 0.57, 5.65], [8.29, 13.3, 13.77], [2.79, 10.28, 2.54], [12.26, 2.25, 6.51], [13.62, 12.13, 9.24], [13.46, 1.45, 9.65], [13.71, 8.95, 0.35], [6.45, 2.44, 12.17], [5.82, 7.41, 7.14], [10.58, 11.47, 1.8], [12.15, 8.72, 4.01], [1.37, 13.51, 9.44], [13.88, 2.23, 13.79], [8.11, 4.85, 6.81], [7.76, 13.84, 3.82], [13.63, 7.72, 9.43], [0.68, 11.73, 2.29], [9.97, 6.47, 6.82], [11.89, 13.03, 3.37], [4.84, 5.02, 14.43], [8.66, 2.36, 6.76]], "Sb": [[7.97, 7.64, 10.52], [3.92, 3.9, 6.46], [0.71, 0.04, 12.93], [8.4, 14.37, 9.6], [10.22, 8.96, 7.9], [5.44, 7.63, 11.93], [7.15, 6.31, 14.0], [1.62, 1.42, 10.49], [3.16, 10.62, 14.26], [4.41, 10.11, 9.75], [3.23, 6.79, 1.22], [10.1, 13.63, 5.31], [4.48, 14.07, 11.75], [5.91, 10.04, 13.55]], "Se": [[13.62, 11.58, 4.14], [1.52, 10.34, 6.89], [3.62, 7.41, 8.28], [11.13, 9.15, 1.67], [12.07, 1.6, 0.76], [10.75, 12.5, 14.08], [9.99, 1.78, 8.67], [10.23, 1.97, 4.93], [14.05, 11.38, 0.22], [6.64, 5.46, 8.6]], "Te": [[4.12, 12.36, 3.51], [8.28, 4.5, 12.02], [12.41, 3.33, 11.86], [6.68, 5.43, 4.64], [6.3, 12.01, 10.98], [13.37, 14.31, 7.13], [1.2, 14.3, 1.99], [2.45, 12.05, 11.67], [9.03, 9.09, 12.88], [7.01, 9.56, 8.57], [12.94, 8.74, 7.13], [11.66, 7.3, 11.1], [0.73, 4.23, 0.38], [3.27, 13.72, 7.66], [9.87, 10.46, 5.47], [4.91, 3.13, 1.78], [11.59, 5.99, 14.52], [4.9, 13.91, 0.01], [0.66, 5.67, 9.4], [8.78, 4.58, 1.66], [12.95, 13.84, 11.4], [14.44, 7.24, 3.1], [6.94, 12.92, 6.55], [1.57, 2.62, 7.45], [4.06, 3.77, 12.32], [6.07, 1.65, 9.32], [5.64, 8.36, 1.45], [10.83, 6.2, 4.37], [4.82, 1.63, 5.07], [13.86, 2.34, 4.25], [11.32, 5.11, 8.53], [10.56, 11.79, 9.83], [2.56, 4.84, 4.2], [4.1, 8.43, 4.56], [0.16, 9.81, 10.71], [7.92, 11.46, 2.42], [8.57, 0.67, 1.23], [1.99, 8.15, 13.56], [9.23, 0.73, 12.1]]}}, "density": {"method": "The volume that VASP's r²SCAN+rVV10 gave after the learned potential's quench.", "known_error": "It was about 4% under the measured density in 32 chalcogenide glasses and films.", "g_per_cm3": 5.5}, "thermal_conductivity": {"method": "Calculated by the harmonic theory of Allen and Feldman, in r²SCAN+rVV10 without spin, by our plane-wave PAW DFT code. That relaxed the cell's atoms again at its volume, to 0.003 eV/Å, and found its force constants by perturbation theory, at 300 eV and Γ. They were interpolated to 4×4×4 wavevectors. The long-ranged forces of the Born charges are left out in this cell, where the filled and empty levels at that k-point, which may be a defect's, lie within 0.5 eV, and the levels there are smeared by 0.05 eV. A mode's diffusivity sums its couplings to the others by the heat flux, and we gave that sum's delta function a Gaussian's standard deviation of 0.32 meV, which is four spacings of the lower half of the modes. The modes have Bose–Einstein statistics, and the structure is frozen at every temperature. Anharmonicity, the long free paths of sound waves, any electrons' heat and a film's interfaces are left out.", "known_error": "It usually reads low, and it failed its check on changes. For about 35 chalcogenide glasses and films at room temperature, it gave a median of about 0.75 of the measured value, and 0.6 to 1.15 for eight in ten. Most bulk selenides read about 0.7, as did Ge₂Sb₂Te₅, the best-measured film, while one laboratory's films and two Te-rich glasses mostly read high. It followed the changes among bulk Ge–Ga–Se glasses, but among like tellurides it did worse than assuming none. Other temperatures are unchecked, and many such glasses soften or crystallise below 600 K.", "at_300_k_w_per_m_k": 0.17, "along_x_y_and_z_at_300_k_w_per_m_k": [0.158, 0.175, 0.178], "by_temperature_w_per_m_k": {"100 K": 0.158, "150 K": 0.166, "200 K": 0.168, "250 K": 0.17, "300 K": 0.17, "400 K": 0.171, "500 K": 0.171, "600 K": 0.172}}, "run_times": ["r²SCAN+rVV10 relaxation, perturbation theory and Allen–Feldman sums in our DFT code (100 atoms): 1,036 s on 16 vCPUs (AMD EPYC)."]}